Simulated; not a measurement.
{"material": "amorphous Si₇₇Y₁₇La₆ oxide", "family": "silicate glasses and oxynitrides", "design": {"base": "Si", "second": "Y", "second_percent": 17, "third": "La", "third_percent": 6, "fourth": null, "fourth_percent": 0, "nitrogen": 0}, "nominal_atomic_percent": {"La": 2.08, "O": 65.34, "Si": 26.69, "Y": 5.89}, "method": "One cell of this glass, which learned potentials quenched from the melt and DFT then relaxed. One cell's values scatter about the glass's. Springs kept the hot anions from pairing. So fast a quench leaves more disorder than a real glass has, and the composition may really crystallise or unmix. VASP then calculated the cells in r²SCAN+rVV10 at one k-point, without spin. A cell counts as relaxed if no force is over 0.15 eV/Å. A learned potential proposes how the ions follow a strain or a field, and directions in which it slides are pinned. That can leave one cell's modulus a fifth too high. The moduli are Voigt's averages, an upper bound. Neighbours are counted within 1.32 times the cation's usual distance to its three nearest anions, and their means are over the cations. The mean bond length averages each kind of bond's median. The formation energy is from the elements' crystals and molecules, whose runs had their own cutoff and k-meshes, with no correction. The electrons' responses are plain r²SCAN's. The spectrum is of independent electrons on a finer mesh, with the empty bands raised by HSE06's shift. Tauc's line is fitted where α is 30,000 to 200,000 per cm, and no gap is given where it ends well below the cells' lowest transitions. The index is at 633 nm, from ε∞ in a finite field, with that spectrum's dispersion.", "check_against_measurements": {"summary": "Against measurements on dense films and bulk glasses of oxides and oxynitrides, this method's mean error, and its root-mean-square error in a change, were: density 1% low and 5% (45 cases); Young's modulus 18% low and 21% (29 cases); index 1% high and 3% (34 cases); dielectric constant κ 3% low and 37% (76 cases); Tauc gap 13% low and 23% (31 cases, and 1 with no value). Over amorphous materials of all sorts, they were 1% high and 2% for 50 bond lengths, and 1% high and 13% for 53 coordination numbers. No formation energy or thermal conductivity was compared.", "properties": {"density": {"bar": "met", "least_change_taken_as_resolved": "12%"}, "Young's modulus": {"bar": "missed, with an error in a change of 21% (23% among films), against a bar of 11% and 64% for predicting no change", "least_change_taken_as_resolved": "26%"}, "refractive index": {"bar": "missed, with an error in a change of 4.1% among films, against a bar of 3.5% and 19% for predicting no change", "least_change_taken_as_resolved": "7%"}, "dielectric constant κ": {"bar": "missed, with an error in a change of 37% (45% among films), against a bar of 15% and 90% for predicting no change", "least_change_taken_as_resolved": "57%"}, "Tauc gap": {"bar": "missed, with an error in a change of 23%, against a bar of 9% and 39% for predicting no change", "least_change_taken_as_resolved": "26%"}, "mean bond length": {"bar": "missed, with an error in a change of 2.7% among films, against a bar of 2% and 22% for predicting no change", "least_change_taken_as_resolved": "4%"}, "mean coordination number": {"bar": "missed, with an error in a change of 13% (15% among films), against a bar of 10% and 69% for predicting no change", "least_change_taken_as_resolved": "17%"}}}, "atoms_in_the_cell": {"La": 2, "O": 66, "Si": 27, "Y": 6}, "density_g_per_cm3": 3.075, "youngs_modulus_gpa": 66.744, "mean_coordination": 4.486, "mean_bond_length_angstrom": 1.85, "formation_energy_ev_per_atom": -3.144, "bulk_modulus_gpa": 53.309, "shear_modulus_gpa": 25.843, "failures": [], "structure_from_the_learned_potential": {"cubic_cell_side_angstrom": 11.259, "positions_angstrom": {"La": [[11.01, 6.303, 3.698], [4.825, 0.845, 2.377]], "O": [[4.727, 4.902, 3.048], [3.172, 4.243, 5.087], [5.875, 4.588, 5.376], [7.471, 7.768, 9.2], [6.204, 10.552, 9.517], [4.982, 8.211, 6.18], [6.3, 6.138, 7.48], [7.398, 8.004, 2.833], [9.559, 9.875, 6.702], [10.178, 1.258, 3.106], [6.757, 5.137, 9.888], [1.236, 10.186, 3.658], [4.599, 4.795, 0.422], [1.065, 8.13, 2.071], [1.796, 10.426, 1.041], [1.839, 0.281, 7.274], [3.508, 11.126, 4.528], [3.61, 8.836, 10.851], [7.622, 8.297, 5.91], [0.749, 2.511, 6.308], [1.227, 2.409, 8.909], [4.212, 11.118, 0.358], [7.816, 3.961, 7.183], [2.261, 10.892, 9.773], [9.249, 6.057, 10.173], [10.295, 4.547, 7.874], [8.143, 0.371, 8.15], [0.725, 9.365, 8.241], [6.762, 6.126, 1.141], [10.143, 3.823, 4.016], [8.668, 0.596, 1.066], [10.064, 8.055, 4.747], [8.748, 3.096, 1.87], [3.125, 6.823, 7.502], [2.438, 4.649, 9.422], [6.254, 10.369, 6.877], [3.334, 2.512, 7.026], [5.673, 1.362, 7.923], [4.742, 2.455, 4.212], [1.183, 8.015, 10.487], [6.254, 10.166, 1.848], [3.858, 2.418, 9.557], [0.137, 3.199, 1.812], [2.39, 1.964, 2.713], [8.174, 2.583, 10.634], [0.389, 5.626, 6.081], [9.139, 1.202, 5.866], [10.562, 10.177, 1.858], [2.491, 8.808, 5.599], [3.417, 6.763, 1.477], [9.339, 6.327, 2.086], [10.634, 0.855, 7.914], [9.944, 8.585, 9.663], [2.363, 4.445, 1.817], [6.403, 1.999, 1.353], [5.253, 6.869, 10.145], [6.131, 9.753, 4.358], [5.219, 3.933, 7.874], [3.347, 9.367, 7.953], [2.08, 6.496, 3.734], [2.041, 2.611, 0.099], [3.387, 8.835, 3.127], [8.435, 10.461, 3.312], [0.415, 6.762, 8.483], [9.552, 7.111, 7.091], [8.169, 8.103, 0.352]], "Si": [[0.82, 9.761, 2.131], [4.536, 2.463, 8.088], [8.81, 7.578, 10.184], [7.925, 2.066, 0.868], [10.09, 2.854, 2.715], [2.918, 10.294, 11.136], [6.262, 9.153, 5.857], [0.202, 8.213, 9.258], [10.734, 6.031, 7.364], [2.693, 9.776, 4.297], [4.649, 4.046, 4.439], [6.355, 4.574, 6.913], [9.458, 0.005, 2.344], [3.479, 8.24, 6.764], [7.099, 9.575, 3.074], [9.352, 0.193, 7.087], [1.722, 2.951, 1.648], [2.051, 10.286, 8.299], [3.766, 5.186, 1.806], [5.875, 5.616, 11.195], [9.242, 8.395, 6.063], [6.566, 0.026, 8.168], [2.518, 7.54, 2.642], [6.457, 6.554, 8.988], [8.038, 7.081, 1.671], [0.816, 1.528, 7.621], [2.395, 3.062, 9.854]], "Y": [[2.282, 4.732, 6.957], [2.849, 6.888, 9.905], [5.736, 9.445, 11.139], [9.774, 3.187, 6.037], [8.736, 4.117, 9.38], [2.691, 1.844, 5.001]]}}, "structure_relaxed_by_dft": {"cubic_cell_side_angstrom": 11.234, "positions_angstrom": {"La": [[10.978, 6.25, 3.701], [4.828, 0.845, 2.335]], "O": [[4.738, 4.972, 3.054], [3.236, 4.247, 5.127], [5.937, 4.562, 5.346], [7.431, 7.739, 9.2], [6.197, 10.441, 9.484], [4.999, 8.19, 6.234], [6.304, 6.117, 7.451], [7.362, 7.955, 2.849], [9.644, 9.896, 6.621], [10.139, 1.253, 3.134], [6.757, 5.095, 9.853], [1.248, 10.143, 3.647], [4.615, 4.712, 0.432], [1.05, 8.104, 2.047], [1.794, 10.404, 1.029], [1.75, 0.272, 7.214], [3.525, 11.076, 4.509], [3.588, 8.818, 10.788], [7.632, 8.36, 5.967], [0.816, 2.57, 6.209], [1.228, 2.446, 8.823], [4.213, 11.086, 0.333], [7.793, 3.919, 7.219], [2.242, 10.912, 9.736], [9.234, 6.067, 10.172], [10.298, 4.563, 7.822], [8.163, 0.27, 8.158], [0.698, 9.359, 8.237], [6.741, 6.102, 1.126], [10.042, 3.811, 4.073], [8.63, 0.587, 1.095], [10.021, 8.028, 4.686], [8.714, 3.085, 1.886], [3.121, 6.817, 7.534], [2.414, 4.649, 9.44], [6.18, 10.44, 6.832], [3.374, 2.378, 7.016], [5.762, 1.417, 8.049], [4.749, 2.481, 4.132], [1.144, 8.056, 10.519], [6.244, 10.131, 1.846], [3.832, 2.429, 9.57], [0.135, 3.235, 1.911], [2.366, 1.883, 2.683], [8.228, 2.561, 10.601], [0.489, 5.698, 6.094], [8.926, 1.18, 5.786], [10.538, 10.165, 1.854], [2.507, 8.744, 5.568], [3.379, 6.721, 1.391], [9.313, 6.279, 2.081], [10.532, 1.07, 7.732], [9.885, 8.606, 9.645], [2.412, 4.36, 1.814], [6.377, 2.026, 1.29], [5.219, 6.806, 10.121], [6.097, 9.707, 4.358], [5.149, 3.942, 7.827], [3.323, 9.395, 7.907], [2.083, 6.412, 3.647], [1.902, 2.581, 0.078], [3.387, 8.773, 3.093], [8.414, 10.407, 3.331], [0.415, 6.761, 8.533], [9.586, 7.141, 7.069], [8.14, 8.096, 0.38]], "Si": [[0.817, 9.736, 2.119], [4.544, 2.439, 8.11], [8.772, 7.583, 10.177], [7.916, 2.061, 0.856], [10.036, 2.851, 2.761], [2.904, 10.28, 11.088], [6.245, 9.167, 5.876], [0.176, 8.228, 9.277], [10.76, 6.057, 7.351], [2.709, 9.723, 4.274], [4.686, 4.067, 4.417], [6.345, 4.55, 6.905], [9.426, 11.228, 2.367], [3.477, 8.219, 6.771], [7.072, 9.53, 3.082], [9.29, 0.203, 7.001], [1.698, 2.908, 1.653], [2.018, 10.288, 8.269], [3.773, 5.163, 1.792], [5.864, 5.559, 11.163], [9.261, 8.409, 6.03], [6.568, 0.013, 8.179], [2.5, 7.494, 2.586], [6.43, 6.518, 8.968], [8.01, 7.045, 1.681], [0.823, 1.589, 7.522], [2.357, 3.06, 9.844]], "Y": [[2.307, 4.704, 6.971], [2.781, 6.871, 9.917], [5.719, 9.376, 11.127], [9.699, 3.112, 6.069], [8.784, 4.118, 9.378], [2.729, 1.834, 4.962]]}}, "run_times": ["melt and quench on the learned potential PET-MAD-S 1.6 (with VASP's single points, to correct its pressure), 6 runs (101 atoms): 6,676 to 8,158 s each on 4 vCPUs (AMD EPYC).", "r²SCAN+rVV10 relaxation in VASP, 6 runs (101 atoms): 364 to 1,110 s each on 16 vCPUs (AMD EPYC, Intel Xeon).", "r²SCAN response to a field in VASP, 4 runs (101 atoms): 2,194 to 2,552 s each on 16 vCPUs (AMD EPYC).", "r²SCAN+rVV10 force constants in VASP, 4 runs (101 atoms): 618 to 906 s each on 16 vCPUs (AMD EPYC).", "r²SCAN+rVV10 elastic constants in VASP, 6 runs (101 atoms): 864 to 1,700 s each on 16 vCPUs (AMD EPYC).", "HSE06 levels in VASP, 4 runs (101 atoms): 259 to 518 s each on 16 vCPUs (AMD EPYC, Intel Xeon).", "r²SCAN optical spectrum in VASP, 4 runs (101 atoms): 618 to 1,346 s each on 16 vCPUs (AMD EPYC).", "r²SCAN response to a field in VASP (again, by damped steps, as the Born charges had missed their sum rule), 2 runs (101 atoms): 2,944 to 3,013 s each on 16 vCPUs (AMD EPYC)."]}